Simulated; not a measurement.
{"formula": "CaAu4Zn2Sn", "space_group": "R-3m", "property": "Mössbauer parameters", "of": {"nucleus": "197Au"}, "method": {"name": "r²SCAN", "program": "dft", "known_error": "Those of linear gold(I) were 11 to 38% too small, and those of square-planar gold(III) up to 1.9 mm/s off, most of all where the measured one is near zero."}, "notes": ["Spin–orbit coupling is left out, which can move the gradients at and beside Au and Sn. In our tests it moved some heavy elements' by next to nothing, and Bi's in Bi₂Se₃ by over half.", "The line was fitted to shifts from −1.47 to +2.45 mm/s, so one outside that range may be further off."], "values": {"sites": {"Au1": {"isomer_shift_mm_per_s": null, "quadrupole_splitting_mm_per_s": 0.45, "Vzz_1e21_V_per_m2": 4.23, "asymmetry": 0, "Vzz_axis": "along c"}, "Au2": {"isomer_shift_mm_per_s": null, "quadrupole_splitting_mm_per_s": 0.86, "Vzz_1e21_V_per_m2": 8.15, "asymmetry": 0, "Vzz_axis": "along c"}}}, "structure": {"cell": {"a": 4.368, "c": 29.508}, "sites": [["Ca", "3a", 0, 0, 0], ["Au", "6c", 0, 0, 0.1158], ["Au", "6c", 0, 0, 0.3953], ["Zn", "6c", 0, 0, 0.2554], ["Sn", "3b", 0, 0, 0.5]], "relaxed_in": "r²SCAN", "starting_structure": "a calculated one from the Alexandria database"}, "ground_state": {"method": "r²SCAN", "program": "dft", "energy_above_hull_meV_per_atom": 93, "magnetic_order": "none"}, "notes_on_the_results": {"notes": ["The parameters are for atoms at rest. Velocities are for the γ ray of 77.3 keV. The splitting has the sign of eQVzz, for the ground level's tabulated quadrupole moment Q of +547 mb (Stone, IAEA, INDC(NDS)-0833, 2021). A site's number counts its element's sites in the structure's order.", "At Au1 the isomer shift comes out as +3.04 mm/s.", "At Au2 the isomer shift comes out as +5.08 mm/s.", "By Löwdin's projections in the DFT code, Au1's d orbitals hold 9.73 electrons, and dxy + dx²−y² − (dxz + dyz)/2 − dz² is −0.01, with z along the axis of Vzz; Au2's d orbitals hold 9.74 electrons, and dxy + dx²−y² − (dxz + dyz)/2 − dz² is −0.01, with z along the axis of Vzz. These counts move charge from anions to cations, so they compare only between sites with like neighbours, and to about 0.03 electron. A positive imbalance makes Vzz more positive, but uneven p orbitals, which aren't counted, often outweigh it.", "The isomer shift is against a source in Pt, from the density at the nucleus by a straight line that is fitted to the measured shifts of 12 sites. It misses those by nearly a fifth of their range, so the shift isn't given as a value."]}, "run_times": {"this_property": ["r²SCAN single point with electric field gradients (8 atoms, 2,700 k-points): 77 s on 4 vCPUs (Intel Xeon).", "r²SCAN single point with electric field gradients on a coarser k-mesh as a check (8 atoms, 1,350 k-points): 42 s on 4 vCPUs (Intel Xeon).", "r²SCAN single point (8 atoms, 722 k-points): 21 s on 4 vCPUs (AMD EPYC).", "Together these used 9.3 vCPU-minutes."]}}